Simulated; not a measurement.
{"formula": "Ti2Pd", "space_group": "I4/mmm", "property": "a calculation that gave no result", "of": {"calculation": "a search for hops in a learned potential", "settings": {"ion": "Ti", "by": "interstitial"}}, "method": {"name": "a search for hops in a learned potential, for the crystal as relaxed in r²SCAN", "program": "UPET 0.3.1, and the DFT code"}, "structure": {"cell": {"a": 3.102, "c": 9.933}, "sites": [["Ti", "4e", 0, 0, 0.3359], ["Pd", "2a", 0, 0, 0]], "relaxed_in": "r²SCAN", "starting_structure": "a measured one from the Crystallography Open Database"}, "ground_state": {"method": "r²SCAN", "program": "dft", "energy_above_hull_meV_per_atom": 0, "magnetic_order": "none"}, "notes_on_the_results": {"notes": ["No barrier is given for interstitial Ti, since the search in the learned potential failed to reach the saddle of a hop that may decide the barrier, and a second search, in PET-OMat, gave no sound path either. So DFT had no sound path to calculate. The search ran in the learned potential PET-MAD, in a supercell of 54 atoms that repeats every 9.3 Å, with the crystal's lattice held. The interstitial and its saddles were then relaxed again in a cell of 216 atoms (16.5 Å), whose energies are given. The interstitial can rest in several forms. Form A is at (0.00, 0.32, 0.40), with 1 Ti at 2.00 Å and 2 Pd at 2.40 Å. Form B, which is 0.01 eV higher, is a pair of Ti atoms 2.00 Å apart that share one Ti site. Form C, which is 0.41 eV higher, is a pair of Ti atoms 2.08 Å apart that share one Ti site. Energies are counted from the interstitial's lowest form. The interstitial's lowest hops are one from form B to form B, in which 3 atoms move together, by 1.12, 0.83 and 0.83 Å, with its saddle at 0.14 eV; one from form B to form C, in which 3 atoms move, but not in step, by 2.07, 1.17 and 1.10 Å, at 0.18 eV in the smaller cell; one from form B to form C, in which the interstitial only turns in place, 2 atoms moving by 1.15 and 0.86 Å, at 0.18 eV in the smaller cell; one from form B to form C, in which 3 atoms move together, by 1.54, 1.10 and 0.83 Å, at 0.18 eV in the smaller cell; one from form C to form C, in which 3 atoms move together, by 1.63, 1.11 and 1.10 Å, at 0.18 eV in the smaller cell. A saddle that is given only for the smaller cell couldn't be followed into the larger. Of 40 candidate hops, 20 were followed to a saddle. The search dropped 8 of the 40 beforehand, for lying over about 5 eV halfway or for sliding to another resting place. As the potential relaxes them, without DFT, the hops that it followed to a saddle cross the crystal in the ab plane at 0.18 eV, which is at best an upper limit. That figure doesn't count as a value. Halfway along, and roughly relaxed by the potential in the smaller cell, one hop whose saddle wasn't reached lies at 0.20 eV. The search broke down there, so that is no result. The search was then repeated with PET-OMat as the potential. As the potential relaxes them, without DFT, the hops that it followed to a saddle cross the crystal in the ab plane at 0.44 eV, which is at best an upper limit. That figure doesn't count as a value. Halfway along, and roughly relaxed by the potential in the smaller cell, one hop whose saddle wasn't reached lies at 0.11 eV (though its saddle is probably over 0.26). The search broke down there, so that is no result. Every barrier, place, length and energy here, but the perfect crystal's, comes from structures that the learned potential relaxed and DFT didn't. Fixed settings of the search for hops, unless a run says otherwise: BFGS relaxes the defect's forms to 0.015 eV/Å or for 150 steps, whichever comes first. Each hop is first relaxed halfway along, in up to 5 of the roomiest ways past the atoms in between. Only hops that may bear on a barrier, and a few more, get a band, by one of those ways. Another way gets one only if its middle lies below that band's top, so a lower way can be missed. A band starts with 5 to 9 images between its ends, and has springs of 1 eV/Å² and the improved tangent. FIRE moves it to 0.3 eV/Å or for 25 steps, and then, with its top image climbing and looser limits for the others, to 0.04 eV/Å or for 80 steps. A band that passes a resting place is split there. A top image that hasn't settled is then moved on its own, by BFGS. A hop is given up if its ends relax to other places, if over 0.12 eV/Å is left on its top image, or if an atom jumps over 2.2 Å between images. In a larger cell BFGS relaxes each form and saddle to 0.01 eV/Å or for 110 steps, with a saddle kept from moving along its unstable mode, or along its band if none is found. It counts as lost there if its fastest atom's distance to one of its 4 nearest neighbours changes by over 0.3 Å. Any band still running 120 minutes into the search is stopped, and so is any relaxation at 180 minutes. Fixed settings of the denser bands in PET-MAD: up to 12 hops that still have no saddle, and may decide the easiest path or the barrier that was asked for, get such bands from two starts, and keep the lower. Those have 7 to 35 images between their ends, whatever number the run has set, and springs of 5 eV/Å². FIRE moves them whole for up to 250 steps, and only then do their top images climb, by BFGS. They are given up 220 minutes into the search, and in this potential the search's other two limits on time are 180 minutes longer than usual. Within one search, any second potential only recalculates the energies, with no atom moved, and its figures aren't given here."]}, "run_times": {"this_calculation": ["The learned potential PET-MAD, relaxations and nudged elastic bands for an interstitial's hops, then single points of the smaller cell in PET-OMat (55 atoms, at least 20 paths, minima and saddles relaxed again with 217 atoms): 60 min on 16 vCPUs (AMD EPYC).", "The learned potential PET-OMat, relaxations and nudged elastic bands for an interstitial's hops, then single points of the smaller cell in PET-MAD (55 atoms, at least 16 paths, minima and saddles relaxed again with 217 atoms): 53 min on 16 vCPUs (AMD EPYC).", "Together these used 30 vCPU-hours."]}}